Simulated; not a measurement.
{"formula": "La2GeSi", "space_group": "Amm2", "property": "plasma frequency and Fermi velocity", "method": {"name": "r²SCAN", "program": "The DFT code and BoltzTraP2 26.3.1", "known_error": "In our tests on 28 metals, its plasma frequencies missed the measured ones by 13% in the median and were mostly too high, most of all in the magnets Fe and FeSn, at 1.7 and 2.6 times the measured."}, "notes": ["BoltzTraP2 interpolated the bands from 171 irreducible k-points. The sums over the Fermi surface are at 300 K, without spin–orbit coupling. The plasma frequency is Drude's, unscreened. All electrons are taken to have one mean free path λ, which isn't calculated. Correlations that make electrons heavier are left out."], "structure": {"cell": {"a": 6.713, "b": 4.598, "c": 13.669}, "sites": [["La", "2a", 0, 0, 0], ["La", "2a", 0, 0, 0.272], ["La", "2b", 0.5, 0, 0.0976], ["La", "2b", 0.5, 0, 0.8203], ["Ge", "4c", 0.3055, 0, 0.4521], ["Si", "4c", 0.1843, 0, 0.6435]], "relaxed_in": "r²SCAN", "starting_structure": "a calculated one from the Open Quantum Materials Database"}, "values": {"plasma_frequency_eV": 2.88, "rms_fermi_velocity_1e5_m_per_s": 3.57, "resistivity_times_mean_free_path_1e-16_ohm_m2": 22.0, "lowest_plasma_frequency_eV": 2.48, "highest_plasma_frequency_eV": 3.29, "resistivity_times_mean_free_path_along_best_axis_1e-16_ohm_m2": 17.8, "resistivity_times_mean_free_path_along_worst_axis_1e-16_ohm_m2": 26.7}, "ground_state": {"method": "r²SCAN", "program": "dft", "energy_above_hull_meV_per_atom": 16, "magnetic_order": "none"}, "notes_on_the_results": {"notes": ["The plasma frequency is 3.29 eV along c, 2.82 along a and 2.48 along b, with a root mean square of 2.88. On their own k-mesh, these sums have 0.66 states per eV and atom at the Fermi level.", "The resistivity times λ is 17.8 × 10⁻¹⁶ Ω m² along c, 23.4 along a and 26.7 along b, with a harmonic mean of 22.0."]}, "run_times": {"this_property": ["r²SCAN single point with band energies (8 atoms, 192 k-points, bands at 72 k-points): 26 s on 4 vCPUs (AMD EPYC).", "r²SCAN single point with band energies, 2 runs (8 atoms, 192 k-points): 13 s (bands at 171 k-points) and 21 s (bands at 320 k-points) on 16 vCPUs (AMD EPYC).", "BoltzTraP2, band interpolation and Boltzmann transport, 2 runs (8 atoms): 3 s (4 bands, 72 irreducible k-points) and 4 s (5 bands, 171 irreducible k-points) on 4 vCPUs (AMD EPYC).", "Together these used 11 vCPU-minutes."]}}